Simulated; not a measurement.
{"material": "amorphous Hf₅₅Zr₂₉Si₁₆ oxide", "family": "amorphous high-κ oxides", "design": {"base": "Hf", "second": "Zr", "second_percent": 29, "third": "Si", "third_percent": 16, "fourth": null, "fourth_percent": 0, "nitrogen": 0}, "nominal_atomic_percent": {"Hf": 18.33, "O": 66.67, "Si": 5.33, "Zr": 9.67}, "method": "One cell of this glass, which learned potentials quenched from the melt and DFT then relaxed. One cell's values scatter about the glass's. Springs kept the hot anions from pairing. So fast a quench leaves more disorder than a real glass has, and the composition may really crystallise or unmix. VASP then calculated the cells in r²SCAN+rVV10 at one k-point, without spin. A cell counts as relaxed if no force is over 0.15 eV/Å. A learned potential proposes how the ions follow a strain or a field, and directions in which it slides are pinned. That can leave one cell's modulus a fifth too high. The moduli are Voigt's averages, an upper bound. Neighbours are counted within 1.32 times the cation's usual distance to its three nearest anions, and their means are over the cations. The mean bond length averages each kind of bond's median. The formation energy is from the elements' crystals and molecules, whose runs had their own cutoff and k-meshes, with no correction. The electrons' responses are plain r²SCAN's. The spectrum is of independent electrons on a finer mesh, with the empty bands raised by HSE06's shift. Tauc's line is fitted where α is 30,000 to 200,000 per cm, and no gap is given where it ends well below the cells' lowest transitions. The index is at 633 nm, from ε∞ in a finite field, with that spectrum's dispersion.", "check_against_measurements": {"summary": "Against measurements on dense films and bulk glasses of oxides and oxynitrides, this method's mean error, and its root-mean-square error in a change, were: density 1% low and 5% (45 cases); Young's modulus 18% low and 21% (29 cases); index 1% high and 3% (34 cases); dielectric constant κ 3% low and 37% (76 cases); Tauc gap 13% low and 23% (31 cases, and 1 with no value). Over amorphous materials of all sorts, they were 1% high and 2% for 50 bond lengths, and 1% high and 13% for 53 coordination numbers. No formation energy or thermal conductivity was compared.", "properties": {"density": {"bar": "met", "least_change_taken_as_resolved": "12%"}, "Young's modulus": {"bar": "missed, with an error in a change of 21% (23% among films), against a bar of 11% and 64% for predicting no change", "least_change_taken_as_resolved": "26%"}, "refractive index": {"bar": "missed, with an error in a change of 4.1% among films, against a bar of 3.5% and 19% for predicting no change", "least_change_taken_as_resolved": "7%"}, "dielectric constant κ": {"bar": "missed, with an error in a change of 37% (45% among films), against a bar of 15% and 90% for predicting no change", "least_change_taken_as_resolved": "57%"}, "Tauc gap": {"bar": "missed, with an error in a change of 23%, against a bar of 9% and 39% for predicting no change", "least_change_taken_as_resolved": "26%"}, "mean bond length": {"bar": "missed, with an error in a change of 2.7% among films, against a bar of 2% and 22% for predicting no change", "least_change_taken_as_resolved": "4%"}, "mean coordination number": {"bar": "missed, with an error in a change of 13% (15% among films), against a bar of 10% and 69% for predicting no change", "least_change_taken_as_resolved": "17%"}}}, "atoms_in_the_cell": {"Hf": 19, "O": 68, "Si": 5, "Zr": 10}, "density_g_per_cm3": 7.152, "youngs_modulus_gpa": 132.639, "mean_coordination": 5.971, "mean_bond_length_angstrom": 2.067, "formation_energy_ev_per_atom": -3.583, "static_dielectric_constant": 16.736, "refractive_index": 2.03, "tauc_gap_ev": 5.333, "bulk_modulus_gpa": 103.762, "shear_modulus_gpa": 51.532, "electronic_dielectric_constant": 4.003, "hse06_gap_between_levels_at_gamma_ev": 5.073, "failures": [], "structure_from_the_learned_potential": {"cubic_cell_side_angstrom": 10.899, "positions_angstrom": {"Hf": [[0.057, 5.303, 1.565], [4.879, 7.525, 4.35], [9.042, 2.228, 7.401], [1.283, 2.491, 2.762], [10.42, 9.627, 1.644], [8.281, 7.462, 3.641], [4.524, 2.589, 5.45], [8.849, 1.789, 2.705], [9.576, 4.45, 4.506], [6.135, 8.008, 7.756], [7.03, 5.367, 6.27], [3.482, 9.517, 1.267], [9.558, 7.963, 6.709], [8.914, 7.848, 9.998], [2.99, 9.211, 7.25], [3.434, 10.704, 4.54], [5.966, 0.361, 7.773], [1.402, 8.075, 4.302], [10.174, 2.314, 10.634]], "O": [[7.857, 9.379, 0.017], [6.962, 0.755, 2.97], [9.034, 0.285, 4.159], [4.401, 5.767, 3.1], [1.137, 6.619, 2.896], [8.888, 6.196, 5.346], [7.999, 3.481, 3.472], [0.299, 4.137, 10.653], [8.566, 3.841, 6.235], [5.817, 9.603, 9.148], [5.136, 2.647, 3.158], [3.34, 3.861, 6.863], [6.604, 7.446, 9.909], [6.448, 8.794, 3.787], [6.045, 3.351, 10.096], [5.658, 1.421, 0.833], [10.727, 6.754, 0.178], [7.673, 0.993, 6.604], [6.602, 5.121, 1.216], [3.258, 8.861, 3.256], [1.792, 4.371, 2.047], [2.925, 6.831, 4.977], [6.239, 4.88, 8.041], [0.593, 4.238, 7.558], [0.33, 7.469, 5.788], [4.034, 7.627, 8.229], [1.466, 9.3, 8.614], [3.126, 10.864, 10.761], [2.815, 1.418, 5.834], [8.858, 9.109, 8.403], [8.15, 2.265, 0.565], [9.472, 5.712, 2.899], [1.417, 9.053, 1.143], [5.361, 9.048, 0.897], [4.24, 9.075, 5.599], [3.211, 2.419, 9.609], [0.85, 1.116, 9.736], [2.772, 3.286, 4.247], [7.821, 6.962, 7.501], [5.28, 0.669, 5.113], [9.057, 8.253, 1.994], [1.84, 9.797, 5.582], [10.844, 1.692, 6.63], [9.379, 1.032, 9.088], [1.691, 0.673, 3.628], [6.732, 6.222, 3.953], [4.258, 0.196, 2.603], [9.354, 3.454, 9.043], [10.435, 7.187, 8.567], [3.252, 7.822, 10.728], [0.093, 9.475, 3.578], [1.952, 6.277, 9.275], [3.987, 10.705, 7.746], [6.828, 1.07, 9.39], [5.296, 2.27, 7.361], [1.826, 1.888, 1.0], [8.635, 5.773, 9.984], [6.583, 9.595, 6.682], [10.367, 9.99, 6.633], [4.453, 5.472, 9.797], [0.67, 4.484, 4.801], [10.306, 3.227, 1.839], [5.604, 6.894, 6.132], [10.509, 2.212, 4.058], [8.594, 8.783, 5.097], [10.042, 0.67, 1.398], [5.767, 4.163, 5.209], [10.402, 9.288, 10.426]], "Si": [[2.333, 1.334, 10.457], [6.356, 9.019, 10.565], [5.498, 1.233, 2.419], [3.498, 6.723, 9.517], [6.734, 1.991, 10.673]], "Zr": [[1.52, 3.149, 6.202], [6.128, 4.513, 3.016], [4.433, 3.614, 8.591], [7.228, 10.439, 4.846], [10.636, 5.17, 9.053], [0.063, 0.213, 4.955], [2.548, 5.276, 3.72], [10.512, 10.41, 8.607], [1.193, 8.026, 10.215], [6.711, 5.304, 10.152]]}}, "structure_relaxed_by_dft": {"cubic_cell_side_angstrom": 10.87, "positions_angstrom": {"Hf": [[0.054, 5.292, 1.566], [4.867, 7.496, 4.334], [9.0, 2.226, 7.413], [1.279, 2.453, 2.735], [10.396, 9.613, 1.643], [8.261, 7.442, 3.61], [4.5, 2.583, 5.424], [8.817, 1.795, 2.7], [9.569, 4.435, 4.509], [6.13, 7.988, 7.737], [7.024, 5.357, 6.244], [3.461, 9.481, 1.273], [9.53, 7.94, 6.69], [8.889, 7.855, 9.999], [2.972, 9.164, 7.23], [3.428, 10.664, 4.532], [5.931, 0.356, 7.733], [1.399, 8.043, 4.298], [10.163, 2.302, 10.62]], "O": [[7.833, 9.41, 0.012], [6.94, 0.758, 2.949], [9.021, 0.29, 4.128], [4.392, 5.753, 3.101], [1.14, 6.606, 2.876], [8.862, 6.193, 5.329], [7.978, 3.476, 3.476], [0.307, 4.125, 10.637], [8.556, 3.836, 6.226], [5.787, 9.591, 9.119], [5.109, 2.636, 3.136], [3.316, 3.848, 6.827], [6.606, 7.447, 9.891], [6.428, 8.767, 3.766], [6.039, 3.344, 10.06], [5.632, 1.395, 0.802], [10.71, 6.741, 0.184], [7.66, 0.986, 6.571], [6.603, 5.106, 1.209], [3.249, 8.818, 3.258], [1.773, 4.342, 2.054], [2.916, 6.806, 4.978], [6.228, 4.868, 8.017], [0.552, 4.189, 7.559], [0.337, 7.427, 5.792], [4.035, 7.604, 8.217], [1.465, 9.284, 8.592], [3.13, 10.819, 10.722], [2.787, 1.404, 5.8], [8.823, 9.093, 8.381], [8.126, 2.242, 0.581], [9.448, 5.695, 2.904], [1.411, 9.034, 1.154], [5.343, 9.015, 0.906], [4.228, 9.038, 5.59], [3.229, 2.402, 9.559], [0.863, 1.114, 9.679], [2.736, 3.254, 4.216], [7.806, 6.931, 7.487], [5.259, 0.666, 5.106], [9.029, 8.218, 1.94], [1.825, 9.763, 5.564], [10.788, 1.655, 6.645], [9.355, 1.033, 9.095], [1.678, 0.634, 3.587], [6.721, 6.198, 3.95], [4.238, 0.186, 2.595], [9.294, 3.453, 9.054], [10.408, 7.192, 8.563], [3.237, 7.785, 10.723], [0.063, 9.42, 3.58], [1.946, 6.261, 9.235], [3.953, 10.681, 7.703], [6.835, 1.086, 9.326], [5.285, 2.268, 7.321], [1.83, 1.897, 0.959], [8.632, 5.782, 9.979], [6.56, 9.57, 6.655], [10.334, 9.943, 6.602], [4.453, 5.457, 9.787], [0.678, 4.533, 4.833], [10.271, 3.22, 1.846], [5.595, 6.877, 6.117], [10.509, 2.246, 4.088], [8.571, 8.761, 5.067], [10.067, 0.7, 1.417], [5.741, 4.156, 5.195], [10.38, 9.292, 10.403]], "Si": [[2.344, 1.321, 10.4], [6.335, 9.021, 10.54], [5.474, 1.223, 2.391], [3.491, 6.701, 9.5], [6.722, 1.981, 10.631]], "Zr": [[1.492, 3.136, 6.184], [6.111, 4.498, 3.006], [4.43, 3.62, 8.55], [7.218, 10.413, 4.828], [10.597, 5.165, 9.05], [0.067, 0.202, 4.952], [2.535, 5.252, 3.715], [10.49, 10.397, 8.571], [1.183, 8.009, 10.182], [6.714, 5.294, 10.115]]}}, "run_times": ["melt and quench on the learned potential PET-MAD-S 1.6 (with VASP's single points, to correct its pressure), 6 runs (99 to 102 atoms): 8,318 to 9,343 s each on 4 vCPUs (AMD EPYC).", "r²SCAN+rVV10 relaxation in VASP, 6 runs (99 to 102 atoms): 233 to 593 s each on 16 vCPUs (AMD EPYC, Intel Xeon).", "r²SCAN response to a field in VASP, 4 runs (99 to 102 atoms): 880 to 2,900 s each on 16 vCPUs (AMD EPYC, Intel Xeon).", "r²SCAN+rVV10 force constants in VASP, 4 runs (99 to 102 atoms): 787 to 856 s each on 16 vCPUs (AMD EPYC).", "r²SCAN+rVV10 elastic constants in VASP, 6 runs (99 to 102 atoms): 743 to 1,085 s each on 16 vCPUs (AMD EPYC, Intel Xeon).", "HSE06 levels in VASP, 4 runs (99 to 102 atoms): 174 to 294 s each on 16 vCPUs (AMD EPYC, Intel Xeon).", "r²SCAN optical spectrum in VASP, 4 runs (99 to 102 atoms): 533 to 935 s each on 16 vCPUs (AMD EPYC, Intel Xeon)."]}